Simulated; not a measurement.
{"formula": "Zn2GeAs4", "space_group": "Pnma", "property": "spin–orbit splittings at the band edges", "method": {"name": "r²SCAN with spin–orbit coupling", "program": "dft", "known_error": "In our tests on 11 semiconductors with no atom heavier than tellurium, r²SCAN's split-off energies were typically 5% under the measured ones (in Carrier and Wei, arXiv:cond-mat/0403409), while its gaps are usually too narrow, and its spin splittings have had only one test against measurement (Sakano et al., arXiv:1205.3005)."}, "notes": ["The bands, and so the gap, were made self-consistent with spin–orbit coupling, with no atom moved.", "The crystal has an inversion, which with time reversal keeps every level twofold, so no band's spins are split.", "Coordinates of k are in the reciprocal axes of the conventional cell."], "structure": {"cell": {"a": 6.918, "b": 7.42, "c": 11.838}, "sites": [["Zn", "8d", 0.0913, 0.012, 0.1257], ["Ge", "4c", 0.4172, 0.25, 0.9149], ["As", "4c", 0.0761, 0.25, 0.9711], ["As", "4c", 0.1104, 0.25, 0.4124], ["As", "8d", 0.0613, 0.5079, 0.6844]], "relaxed_in": "r²SCAN", "starting_structure": "a guess, made by putting other elements into another crystal's structure, and relaxing or resizing it with learned potentials"}, "values": {"r²SCAN_gap_without_the_coupling_eV": 0.64, "r²SCAN_gap_with_the_coupling_eV": 0.64, "valence_top_at": "Γ", "conduction_bottom_at": "near k = (0.43, 0, 0)", "valence_spin_splitting_meV": 0, "valence_spin_splitting_coefficient_α_eV_Å": 0, "conduction_spin_splitting_meV": 0, "conduction_spin_splitting_coefficient_α_eV_Å": 0}, "ground_state": {"method": "r²SCAN", "program": "dft", "energy_above_hull_meV_per_atom": 59, "magnetic_order": "none"}, "notes_on_the_results": {"notes": ["Without the coupling, neither edge is a threefold level that lies clear of the other bands, so no split-off energy is given.", "The remaining notes are on the crystal's structure and ground state.", "At its size, the gap in r²SCAN is typically 20 to 40% too narrow, by our tests, and can be under half the real one."]}, "run_times": {"this_property": ["r²SCAN+SOC single point with band energies (28 atoms, 24 k-points, with a search for the band edges over many further k-points): 51 s on 16 vCPUs (AMD EPYC)."]}}